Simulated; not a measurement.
{"formula": "SrB2S3O13", "space_group": "Pnma", "property": "relaxed structure and formation energy", "method": {"name": "r²SCAN", "program": "dft", "known_error": "On oxides and halides in our tests, it missed measured formation enthalpies by 0.07 eV per atom and volumes by 1% on average. Its competing phases and elements may have used any of our builds. Put on one zero, their energies agreed within 0.13 meV per atom in nine of ten, but about one magnetic run in fifty ended in another state."}, "notes": ["A learned potential took the relaxation's first steps, and DFT finished it. No distortion of lower symmetry was looked for, except any that an order of spins or orbitals brings, so the crystal may be unstable against one.", "The hull is built from a list of measured and predicted phases of these elements, in the same method. Most of those were relaxed by a learned potential and then loosely by DFT, which in a few left the potential's cell as it was.", "A label such as S1 counts that element's sites, in the structure's order.", "Our list of phases has no other structure of this formula, so none was compared.", "The gap in r²SCAN is typically 20 to 30% too narrow, by our tests."], "structure": {"cell": {"a": 16.657, "b": 12.152, "c": 4.402}, "sites": [["Sr", "4c", 0.2179, 0.25, 0.03], ["B", "8d", 0.0811, 0.6471, 0.5689], ["S", "4c", 0.05, 0.25, 0.6365], ["S", "8d", 0.1523, 0.5601, 0.0618], ["O", "4c", 0.0529, 0.25, 0.9611], ["O", "4c", 0.1299, 0.25, 0.5072], ["O", "4c", 0.3799, 0.25, 0.0403], ["O", "8d", 0.0045, 0.1498, 0.5187], ["O", "8d", 0.0794, 0.6012, 0.8857], ["O", "8d", 0.1233, 0.5601, 0.3902], ["O", "8d", 0.1703, 0.0519, 0.9867], ["O", "8d", 0.2182, 0.6368, 0.0248]], "relaxed_in": "r²SCAN", "before_relaxation": {"source": "a calculated one from the Open Quantum Materials Database", "space_group": "Pnma", "cell": {"a": 16.438, "b": 11.925, "c": 4.363}, "sites": [["Sr", "4c", 0.2224, 0.25, 0.0332], ["B", "8d", 0.0788, 0.6448, 0.5739], ["S", "4c", 0.053, 0.25, 0.6404], ["S", "8d", 0.1515, 0.557, 0.0657], ["O", "4c", 0.0546, 0.25, 0.9687], ["O", "4c", 0.1342, 0.25, 0.5115], ["O", "4c", 0.3815, 0.25, 0.0429], ["O", "8d", 0.0075, 0.1467, 0.5192], ["O", "8d", 0.0759, 0.5991, 0.8947], ["O", "8d", 0.1232, 0.5553, 0.3996], ["O", "8d", 0.1699, 0.0566, 0.984], ["O", "8d", 0.218, 0.6359, 0.0266]]}}, "values": {"formation_energy_eV_per_atom": -1.981, "energy_above_hull_meV_per_atom": 0, "cohesive_energy_eV_per_atom": 5.14, "band_gap_eV": 7.32, "gap_is_direct": false, "least_direct_gap_eV": 7.34, "density_g_per_cm3": 3.08, "volume_Å3_per_atom": 11.72, "magnetic_order": "none", "dimensions_of_bonding": 3, "is_polar": false, "nearest_neighbours_Å": {"B–O": 1.41, "S–O": 1.43, "Sr–O": 2.54}, "neighbours": {"Sr": "10 O at 2.54 to 2.82 Å", "B": "4 O at 1.41 to 1.50 Å", "S1 and S2": "4 O at 1.43 to 1.53 Å", "O1 and O7": "1 S at 1.43 Å and 1 Sr at 2.54 to 2.77 Å", "O2 and O8": "1 S at 1.45 Å and 2 Sr at 2.56 to 2.82 Å", "O3": "2 B at 1.41 Å (124° apart) and 1 Sr at 2.70 Å", "O4, O5 and O6": "1 B at 1.48 to 1.50 Å and 1 S at 1.52 to 1.53 Å (B–O–S 125 to 130°)"}, "lowest_mixture_of_other_formulas": [{"formula": "B2S2O9", "space_group": "C2", "share_of_atoms": 0.684, "formation_energy_eV_per_atom": -1.733, "structure_is_from": "the Materials Project"}, {"formula": "SrSO4", "space_group": "Pnma", "share_of_atoms": 0.316, "formation_energy_eV_per_atom": -2.422, "structure_is_from": "the Materials Project"}], "energy_above_that_mixture_meV_per_atom": -30}, "notes_on_the_results": {"notes": ["Through its 10 O, Sr shares faces with 2 Sr, an edge with 1 S, and corners with 2 B and 7 S. Through its 4 O, B shares corners with 1 Sr, 1 B (B–O–B 124°) and 3 S. Through its 4 O, S1 shares an edge with 1 Sr, and corners with 1 Sr and 2 B. Through its 4 O, S2 shares corners with 3 Sr and 2 B.", "The formation energy is relative to fcc Sr (ferromagnetic in r²SCAN, unlike the real metal; the moments lower that metal by about 8 meV per Sr atom), α-rhombohedral B, orthorhombic S₈ and O₂ molecules.", "The relaxed crystal is itself among the listed phases, one from OQMD.", "No moments survive from a start with parallel spins.", "The band gap is indirect, from the zone-boundary point k = (0, 0.5, 0.5) to Γ. The least direct gap lies at Γ. Here k is in the reciprocal axes of the conventional cell."]}, "run_times": {"relaxation_and_ground_state": ["The learned potential PET-MAD, first guess at the structure, which DFT may not use (76 atoms): 19 s on 4 vCPUs (AMD EPYC).", "r²SCAN single point, 2 runs (76 atoms): 25 s (60 k-points) and 41 s (12 k-points, spin-polarised) on 16 vCPUs (Intel Xeon).", "r²SCAN relaxation (76 atoms, 12 k-points, 5 steps): 25 s on 16 vCPUs (Intel Xeon).", "r²SCAN single point with band energies, 2 runs (76 atoms, 12 k-points): 24 s (bands at 15 k-points) and 72 s (bands at 37 k-points) on 16 vCPUs (Intel Xeon).", "Together these used 51 vCPU-minutes."]}}